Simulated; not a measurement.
{"formula": "RhGeSb", "space_group": "P2_1/c", "property": "relaxed structure and formation energy", "method": {"name": "r²SCAN", "program": "dft", "known_error": "On compounds other than oxides and halides in our tests, it missed measured formation enthalpies by 0.06 eV per atom and volumes by 1.6% on average. Its competing phases and elements may have used any of our builds. Put on one zero, their energies agreed within 0.13 meV per atom in nine of ten, but about one magnetic run in fifty ended in another state."}, "notes": ["A learned potential took the relaxation's first steps, and DFT finished it. No distortion of lower symmetry was looked for, except any that an order of spins or orbitals brings, so the crystal may be unstable against one.", "The values with spin–orbit coupling rest on a further run, with no atom moved. All the others leave it out.", "The hull is built from a list of measured and predicted phases of these elements, in the same method. Most of those were relaxed by a learned potential and then loosely by DFT, which in a few left the potential's cell as it was.", "In our tests the cohesive energies of 22 transition metals missed by 0.4 eV per atom on average, and a compound carries its elements' errors in proportion.", "The states at the Fermi level are averaged over about 0.1 eV.", "The formation energy is relative to fcc Rh, diamond Ge and rhombohedral Sb.", "Our list of phases has no other structure of this formula, so none was compared."], "structure": {"cell": {"a": 6.448, "b": 6.356, "c": 6.401, "beta": 114.35}, "sites": [["Rh", "4e", 0.2159, -0.002, 0.2001], ["Ge", "4e", 0.1439, 0.6527, 0.3241], ["Sb", "4e", 0.3555, 0.1185, 0.6374]], "relaxed_in": "r²SCAN", "before_relaxation": {"source": "a calculated one from the Alexandria database", "space_group": "P2_1/c", "cell": {"a": 6.511, "b": 6.384, "c": 6.463, "beta": 114.88}, "sites": [["Rh", "4e", 0.2167, 0.0006, 0.1987], ["Ge", "4e", 0.1432, 0.6543, 0.3224], ["Sb", "4e", 0.3551, 0.1174, 0.6372]]}}, "values": {"formation_energy_eV_per_atom": -0.356, "energy_above_hull_meV_per_atom": 89, "cohesive_energy_eV_per_atom": 4.31, "band_gap_eV": 0.0, "states_at_fermi_level_per_eV_per_atom": 0.47, "unenhanced_sommerfeld_coefficient_mJ_per_K2_per_mol_of_atoms": 1.1, "density_g_per_cm3": 8.26, "volume_Å3_per_atom": 19.92, "magnetic_order": "none", "formation_energy_with_spin_orbit_eV_per_atom": -0.354, "band_gap_with_spin_orbit_eV": 0.0, "states_at_fermi_level_with_spin_orbit_per_eV_per_atom": 0.47, "dimensions_of_bonding": 3, "is_polar": false, "nearest_neighbours_Å": {"Rh–Ge": 2.44, "Rh–Sb": 2.63}, "neighbours": {"Rh": "3 Ge (1 at 2.44, 1 at 2.45 and 1 at 2.47 Å), 3 Sb (1 at 2.63, 1 at 2.68 and 1 at 2.69 Å) and 1 Rh at 2.90 Å", "Ge": "3 Rh (1 at 2.44, 1 at 2.45 and 1 at 2.47 Å) and 1 Sb at 2.76 Å", "Sb": "3 Rh (1 at 2.63, 1 at 2.68 and 1 at 2.69 Å) and 1 Ge at 2.76 Å"}, "shortest_distances_of_other_pairs_Å": {"Sb–Sb": 3.4, "Ge–Ge": 3.43}, "lowest_mixture_of_other_formulas": [{"formula": "RhGe", "space_group": "Pnma", "share_of_atoms": 0.444, "formation_energy_eV_per_atom": -0.558, "structure_is_from": "the Materials Project"}, {"formula": "RhSb3", "space_group": "Im-3", "share_of_atoms": 0.444, "formation_energy_eV_per_atom": -0.443, "structure_is_from": "the Materials Project"}, {"formula": "Ge", "share_of_atoms": 0.111}], "energy_above_that_mixture_meV_per_atom": 89}, "notes_on_the_results": {"notes": ["No lower state came from starting with parallel or opposed spins."]}, "run_times": {"relaxation_and_ground_state": ["The learned potential PET-MAD, first guess at the structure, which DFT may not use (12 atoms): 16 s on 4 vCPUs (AMD EPYC).", "r²SCAN single point, 3 runs (12 atoms): from 10 s (150 k-points, light settings) to 13 s (36 k-points, spin-polarised) on 4 vCPUs (AMD EPYC), summing to 35 s.", "r²SCAN single point, 9 runs: from 8 s (12 atoms, 150 k-points, spin-polarised, light settings) to 27 s (24 atoms, 72 k-points, spin-polarised, light settings) on 16 vCPUs, summing to 2.1 min.", "r²SCAN relaxation, 2 runs (12 atoms): 22 s (180 k-points, 9 steps) and 26 s (392 k-points, 6 steps) on 16 vCPUs (AMD EPYC).", "r²SCAN single point with band energies (12 atoms, 180 k-points, bands at 281 k-points): 13 s on 16 vCPUs (AMD EPYC).", "r²SCAN single point with density of states (12 atoms, 90 k-points, 720-point k-mesh for the density of states): 13 s on 16 vCPUs (AMD EPYC).", "r²SCAN+SOC single point with density of states (12 atoms, 90 k-points, 720-point k-mesh for the density of states): 49 s on 16 vCPUs (AMD EPYC).", "Together these used 69 vCPU-minutes."]}}